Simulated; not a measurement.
{"series": "Exchange of hydroxide, oxide or water for L, with a charge of 0, to give Sn(IV) with 2 × L, at a net charge of −2", "what_changes": "the ligand L", "about": "These values are gathered from the members' own records, and the series may have further members that aren't given here. A pair of members is compared in the methods that have both. The methods disagree on it if two put it in opposite orders, each by more than any stated margin, and it's otherwise too close to tell if one is within that margin. Signs are counted likewise. A percentage is null where the mean size is within the margin. Agreement between methods doesn't show that they're right.", "quantities": [{"quantity": "log₁₀ K of exchange, with 12 outer waters", "methods_and_checks": ["Single points in def2-TZVPD and SMD water, with any CCSD(T) in a local approximation (DLPNO) and near its basis limit, on B3LYP-D4's structures and vibrations of the lowest forms that a learned potential proposed, at 25 °C. Any CCSD(T) has ωB97M-V's outer waters. All methods share their arrangements, which scatter by about 6 kJ/mol a solute, so small differences between members may be chance. We found too few measured constants of this sort to check it. As a rough guide, this is the check of our binding constants. Against 553 binding constants that were measured, or follow from measured constants, ωB97M-V's values with 12 outer waters were 2.5 powers of ten off on average (50% of their mean size), with a mean error of +1.8."], "members": [{"member": "fluoride, as HF", "note": "[SnF(OH)₅]²⁻ + HF ⇌ [SnF₂(OH)₄]²⁻ + H₂O.", "ωB97M-V": 6.8, "PBE0-D3(BJ)": 5.4, "r²SCAN-D4": 5.0, "CCSD(T)": 6.4}, {"member": "peroxide, as H₂O₂", "note": "[Sn(HO₂)(OH)₅]²⁻ + H₂O₂ ⇌ [Sn(HO₂)₂(OH)₄]²⁻ + H₂O.", "ωB97M-V": 0.1, "PBE0-D3(BJ)": 0.2, "r²SCAN-D4": -0.3, "CCSD(T)": 0.4}], "agreement": {"margin": 0.5, "all methods": {"on_each_member's_sign": {"agree": 1, "disagree": 0, "too_close_to_tell": 1}, "on_each_pair's_order": {"agree": 1, "disagree": 0}}, "PBE0-D3(BJ) against ωB97M-V": {"on_each_member's_sign": {"agree": 1, "disagree": 0, "too_close_to_tell": 1}, "on_each_pair's_order": {"agree": 1, "disagree": 0}, "mean_difference": -0.65, "mean_absolute_difference_as_percent_of_the_mean_size": 21.7, "mean_absolute_difference_in_changes_between_members_as_percent_of_their_mean_size": 22.4}, "r²SCAN-D4 against ωB97M-V": {"on_each_member's_sign": {"agree": 1, "disagree": 0, "too_close_to_tell": 1}, "on_each_pair's_order": {"agree": 1, "disagree": 0}, "mean_difference": -1.1, "mean_absolute_difference_as_percent_of_the_mean_size": 31.9, "mean_absolute_difference_in_changes_between_members_as_percent_of_their_mean_size": 20.9}, "CCSD(T) against ωB97M-V": {"on_each_member's_sign": {"agree": 1, "disagree": 0, "too_close_to_tell": 1}, "on_each_pair's_order": {"agree": 1, "disagree": 0}, "mean_difference": -0.05, "mean_absolute_difference_as_percent_of_the_mean_size": 10.1, "mean_absolute_difference_in_changes_between_members_as_percent_of_their_mean_size": 10.4}}}, {"quantity": "log₁₀ K of exchange, with no outer waters", "methods_and_checks": ["Single points in def2-TZVPD and SMD water, with any CCSD(T) in a local approximation (DLPNO) and near its basis limit, on B3LYP-D4's structures and vibrations of the lowest forms that a learned potential proposed, at 25 °C. Each species' form was chosen by ωB97M-V, allowing for outer waters, and so needn't be its lowest without them, or in another method. We found too few measured constants of this sort to check it. As a rough guide, this is the check of our binding constants. Against 553 binding constants that were measured, or follow from measured constants, ωB97M-V's values with no outer waters were 9.3 powers of ten off on average (185% of their mean size), with a mean error of +9.3."], "members": [{"member": "fluoride, as HF", "note": "[SnF(OH)₅]²⁻ + HF ⇌ [SnF₂(OH)₄]²⁻ + H₂O.", "ωB97M-V": 10.6, "PBE0-D3(BJ)": 10.5, "r²SCAN-D4": 10.9, "LC-ωPBE-D3(BJ)": 11.0, "CCSD(T)": 10.2}, {"member": "peroxide, as H₂O₂", "note": "[Sn(HO₂)(OH)₅]²⁻ + H₂O₂ ⇌ [Sn(HO₂)₂(OH)₄]²⁻ + H₂O.", "ωB97M-V": 1.8, "PBE0-D3(BJ)": 2.1, "r²SCAN-D4": 2.8, "LC-ωPBE-D3(BJ)": 1.6, "CCSD(T)": 2.2}], "agreement": {"margin": 0.5, "all methods": {"on_each_member's_sign": {"agree": 2, "disagree": 0}, "on_each_pair's_order": {"agree": 1, "disagree": 0}}, "PBE0-D3(BJ) against ωB97M-V": {"on_each_member's_sign": {"agree": 2, "disagree": 0}, "on_each_pair's_order": {"agree": 1, "disagree": 0}, "mean_difference": 0.1, "mean_absolute_difference_as_percent_of_the_mean_size": 3.2, "mean_absolute_difference_in_changes_between_members_as_percent_of_their_mean_size": 4.5}, "r²SCAN-D4 against ωB97M-V": {"on_each_member's_sign": {"agree": 2, "disagree": 0}, "on_each_pair's_order": {"agree": 1, "disagree": 0}, "mean_difference": 0.65, "mean_absolute_difference_as_percent_of_the_mean_size": 10.5, "mean_absolute_difference_in_changes_between_members_as_percent_of_their_mean_size": 8.0}, "LC-ωPBE-D3(BJ) against ωB97M-V": {"on_each_member's_sign": {"agree": 2, "disagree": 0}, "on_each_pair's_order": {"agree": 1, "disagree": 0}, "mean_difference": 0.1, "mean_absolute_difference_as_percent_of_the_mean_size": 4.8, "mean_absolute_difference_in_changes_between_members_as_percent_of_their_mean_size": 6.8}, "CCSD(T) against ωB97M-V": {"on_each_member's_sign": {"agree": 2, "disagree": 0}, "on_each_pair's_order": {"agree": 1, "disagree": 0}, "mean_difference": 0.0, "mean_absolute_difference_as_percent_of_the_mean_size": 6.5, "mean_absolute_difference_in_changes_between_members_as_percent_of_their_mean_size": 9.1}}}, {"quantity": "the product's shortest bond from the centre to that ligand, in Å", "methods_and_checks": ["B3LYP-D4 in C-PCM water, with no outer waters. Each species' form was chosen by ωB97M-V, allowing for outer waters, and so needn't be its lowest without them, or in another method."], "members": [{"member": "fluoride, as HF", "note": "In [SnF₂(OH)₄]²⁻.", "B3LYP-D4": 2.06}, {"member": "peroxide, as H₂O₂", "note": "In [Sn(HO₂)₂(OH)₄]²⁻.", "B3LYP-D4": 2.138}]}]}